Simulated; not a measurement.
{"formula": "C10H12CuN8O", "space_group": "P-1", "property": "Bader charges", "method": {"name": "r²SCAN+rVV10, with Bader's analysis of the density", "program": "our DFT code", "known_error": "In our tests on over 100 crystals, our DFT code's and VASP's mean charges of an element differed by 0.01 e in the median, and by about 0.3 e at most, in perchlorates, where our DFT code's match a calculation with all the electrons."}, "notes": ["Sites are numbered by element in the order of the structure's list, and are given only where an element's atoms differ by 0.05 e or more.", "A Bader charge is not an oxidation state: in a salt it's usually smaller, and in an alloy it also counts how the atoms share the space.", "Our own script averages the atoms' charges, and gives any maximum of the density on a bond between two like atoms of a non-metal or metalloid to those atoms.", "The remaining notes are on the crystal's structure and ground state.", "r²SCAN makes azides too stable beside N₂. So an azide can seem stable though the real one would release energy by giving off N₂.", "r²SCAN binds monovalent Cu in oxides too weakly against divalent Cu and the metal, by about 0.1 eV for each Cu atom in our test against measurement. So it makes Cu₂O unstable against CuO and Cu, though the real one is stable.", "Without a U, the gap in r²SCAN+rVV10 of a compound with moments on an open d shell can be several times too narrow.", "r²SCAN+rVV10 can choose the wrong magnetic order, or give one to a crystal that really has none."], "caution": "The crystal's structure or ground state is in some doubt; see the notes after the results.", "values": {"mean_charges_e": {"Cu": 1.14, "C": 0.2, "O": -1.27, "N": -0.51, "H": 0.18}, "charges_of_unlike_sites_e": {"C1": 0.52, "C2": -0.02, "C3": -0.03, "C4": 0.53, "C5": -0.01, "C6": 0.53, "C7": -0.01, "C8": 0.52, "C9": -0.04, "C10": -0.02, "N1": -0.38, "N2": -1.32, "N3": -0.23, "N4": -0.1, "N5": -1.32, "N6": -0.39, "N7": -0.23, "N8": -0.08, "H1": 0.11, "H2": 0.06, "H3": 0.1, "H4": 0.62, "H5": 0.1, "H6": 0.11, "H7": 0.11, "H8": 0.62, "H9": 0.07, "H10": 0.09, "H11": 0.11, "H12": 0.11}, "mean_basin_volumes_Å3": {"Cu": 10.6, "C": 11.0, "O": 17.7, "N": 14.0, "H": 5.3}}, "structure": {"cell": {"a": 7.587, "b": 8.427, "c": 10.829, "alpha": 70.95, "beta": 84.2, "gamma": 73.79}, "sites": [["Cu", "2i", 0.1936, 0.2135, 0.447], ["C", "2i", 0.054, 0.6381, 0.7725], ["C", "2i", 0.0658, 0.1005, 0.1188], ["C", "2i", 0.0694, 0.753, 0.9445], ["C", "2i", 0.1367, 0.0924, 0.2344], ["C", "2i", 0.1309, 0.6204, 0.8885], ["C", "2i", 0.3002, 0.0946, 0.7217], ["C", "2i", 0.3671, 0.1008, 0.834], ["C", "2i", 0.3822, 0.3437, 0.5976], ["C", "2i", 0.4432, 0.2357, 0.8264], ["C", "2i", 0.4506, 0.3596, 0.7056], ["O", "2i", 0.2532, 0.9268, 0.5218], ["N", "2i", 0.0591, 0.711, 0.4799], ["N", "2i", 0.0775, 0.221, 0.2877], ["N", "2i", 0.0866, 0.6837, 0.3768], ["N", "2i", 0.1179, 0.6555, 0.2782], ["N", "2i", 0.3084, 0.2137, 0.6053], ["N", "2i", 0.422, 0.2534, 0.3452], ["N", "2i", 0.4299, 0.2891, 0.2285], ["N", "2i", 0.4411, 0.3235, 0.1164], ["H", "2i", 0.0957, 0.5383, 0.7252], ["H", "2i", 0.1167, -0.0082, 0.0811], ["H", "2i", 0.1247, 0.7394, 0.0371], ["H", "2i", 0.187, 0.8478, 0.5105], ["H", "2i", 0.2436, -0.018, 0.2869], ["H", "2i", 0.2363, 0.5046, 0.9353], ["H", "2i", 0.2377, -0.0067, 0.7228], ["H", "2i", 0.3688, 0.8554, 0.5668], ["H", "2i", 0.3591, 0.0003, 0.9252], ["H", "2i", 0.384, 0.4364, 0.5013], ["H", "2i", 0.4925, 0.2471, 0.9129], ["H", "2i", 0.5069, 0.4681, 0.6952]], "relaxed_in": "r²SCAN+rVV10", "starting_structure": "a measured one from the Crystallography Open Database"}, "ground_state": {"method": "r²SCAN+rVV10", "program": "our DFT code", "energy_above_hull_meV_per_atom": 299, "magnetic_order": "antiferromagnetic", "kind_of_order_is_decided_in_this_method": false}, "notes_on_the_results": {"notes": ["The remaining notes are on the crystal's structure and ground state.", "Its volume ends 7% smaller than in the measured structure from which it began. The calculation leaves out thermal and zero-point expansion.", "The magnetic order is undecided, since the lowest states are too close to rank with confidence.", "The gap depends on the order: in r²SCAN+rVV10 and on the same k-points, another state, with a net moment of 1.0 μB per formula unit, has a gap that is 0.05 eV narrower."]}, "run_times": {"this_property": ["Our DFT code, r²SCAN+rVV10 single point with Bader charges (64 atoms, 75 k-points, spin-polarised): 9.1 min on 16 vCPUs (Intel Xeon)."]}}